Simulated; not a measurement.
{"formula": "KTlCr2O8", "space_group": "P-3", "property": "refractive index and optical absorption", "method": {"name": "r²SCAN by independent particles, moved to HSE06's gap, without excitons, local fields, phonons or spin–orbit coupling", "program": "dft", "known_error": "In our tests on 54 crystals with direct gaps over 1.2 eV, it missed the refractive index measured below the gap by 3% on average, while Abbe numbers were about a quarter too high, and absorption near the edge was often only half the measured."}, "notes": ["If p, d or f levels of Tl form a band edge, spin–orbit coupling mixes them, which can brighten a weak or forbidden transition, though not one that parity forbids.", "The chromate ion also absorbs light below this gap, by an excitation within the ion, so the gap is no edge of absorption. The onsets and the Abbe number are then too high, and the index too low.", "The onsets share the error of HSE06's gap. We have no test on chromates, and in our tests on 35 oxides of other early transition metals with wide gaps, HSE06 lay 1.0 eV above the measured edge of absorption on average.", "Coordinates of k are in the reciprocal axes of the conventional cell.", "The remaining notes are on the crystal's structure and ground state.", "The gap in r²SCAN is typically 20 to 30% too narrow, by our tests."], "values": {"refractive_index_at_long_wavelengths": 2.06, "electronic_permittivity": 4.26, "refractive_index_at_589_nm": 2.16, "refractive_index_at_589_nm_by_polarisation": {"across c": 2.14, "along c": 2.2}, "birefringence_at_long_wavelengths": 0.051, "birefringence_at_589_nm": 0.055, "abbe_number": 14, "onset_of_direct_absorption_at_1_per_μm_eV": 3.57, "onset_above_band_gap_eV": 0.13, "onset_of_direct_absorption_at_10_per_μm_eV": 3.72, "direct_absorption_at_589_nm_per_μm": 0, "efficiency_of_an_ideal_solar_cell_0.5_μm_thick_by_direct_absorption_percent": 0.9}, "structure": {"cell": {"a": 5.272, "c": 7.772}, "sites": [["K", "1a", 0, 0, 0], ["Tl", "1b", 0, 0, 0.5], ["Cr", "2d", "1/3", "2/3", 0.2522], ["O", "2d", "1/3", "2/3", 0.047], ["O", "6g", 0.0567, 0.3504, 0.3192]], "relaxed_in": "r²SCAN", "starting_structure": "a calculated one from the Alexandria database"}, "ground_state": {"method": "r²SCAN", "program": "dft", "energy_above_hull_meV_per_atom": 10, "magnetic_order": "none"}, "notes_on_the_results": {"notes": ["Every transition is moved up by 0.99 eV, which makes the least direct gap 3.57 eV, as in HSE06. The band gap in HSE06 is 3.45 eV, and without phonons nothing is absorbed between the two.", "The transition across r²SCAN's least direct gap, at a point near k = (0.64, −0.29, 0.35), is weak: its Kane energy 2|p|²/m is 0.05 eV, as a mean over polarisations (0.07 across c and 0.00 along c). That is summed over the 2 transitions within about 0.03 eV of the lowest. The first transition at that point whose mean Kane energy is 1 eV or more lies 0.97 eV higher.", "The polarisations' onsets lie close together: their spread, from where one reaches 1 per μm to where all do, is 0.03 eV.", "Up to 11 eV, the mean ε₂, smoothed by 0.1 eV, has 5 peaks, of which the lowest in energy and the most prominent are 6.3 at 4.5 eV, 4.5 at 5.6 eV, 5.3 at 6.5 eV and 7.3 at 7.6 eV."]}, "run_times": {"this_property": ["HSE06 single point with band energies (12 atoms, 48 k-points, bands at 4 k-points): 23 s on 16 vCPUs (Intel Xeon).", "r²SCAN single point with independent-particle optics (12 atoms, 81 k-points, 99 bands, k·p interpolation between the k-points): 67 s on 4 vCPUs (Intel Xeon).", "r²SCAN single point with independent-particle optics (12 atoms, 81 k-points, 1 k-point for the optics, 31 empty bands): 18 s on 4 vCPUs (Intel Xeon).", "Together these used 12 vCPU-minutes."]}}